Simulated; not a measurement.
{"property": "hyperfine couplings of a paramagnetic defect, as ESR and ENDOR would see them", "host": "α-Al₂O₃", "formula": "Al2O3", "defect": "Hf on a site of Al next to Hf on a site of Al", "symbol": "Hf_Al–Hf_Al", "charge": 0, "spin_S": "1", "method": "Every coupling is calculated by DFT, and not measured, in the plane-wave PAW program VASP 6.6.1 (a patched build), with the tensors as in Szász, Hornos, Marsman and Gali (Phys. Rev. B 88, 075202). Each is under its method's name: the screened hybrid HSE06; DD-PBE0, an unscreened hybrid with a share of 1/ε∞ = 0.322 of exact exchange (with ε∞ from r²SCAN in our DFT code); the meta-GGA r²SCAN; or the GGA PBEsol. With less exact exchange a trapped carrier tends to spread further. The cell has 190 sites, on r²SCAN's lattice from our DFT code, with the Γ point alone, a cutoff of 400 eV and the PAW files Al_GW, Hf_sv and O. The starting structure and the spin came from an earlier search over sites, shapes and spins, in r²SCAN and HSE06 in our DFT code. HSE06 relaxed it at that spin, aiming at forces under 0.05 eV/Å. Each method was then made self-consistent at that one structure and spin, from HSE06's orbitals. The contact term includes VASP's perturbative term for the core's polarisation at O, which VASP finds with a GGA's potential in every method. It leaves out the frozen core's polarisation at Al and Hf. No quadrupole coupling is given for Hf, as the field gradient there depends too much on the PAW file or on spin–orbit coupling. No zero-field splitting is given, since this method can't give one for spins on heavier atoms or on separate anions. The calculation is scalar-relativistic, with no spin–orbit coupling, and so has no g shift and no orbital term. It has no vibrations either. Nuclear spins, moments and abundances are from EasySpin's table, after Stone (IAEA INDC(NDS)-0658 and 0650).", "lab_check": "Couplings of a host's own d metal, or of a guest like it, with spin in its d shell are hardly checked, and may be as poor as those of other transition metals. For transition-metal guests' own nuclei, the method missed its check against 28 measured couplings: HSE06's median error in a coupling's size was 39%, with 8 within 30%. DD-PBE0's was 39%, r²SCAN's 51% and PBEsol's 48%. Even the 16 d³ and d⁵ ions of V to Fe, which have little orbital moment, were all too small in size in HSE06, by 30 to 57%. The 5 d⁷ and d⁸ ions of Co, Ni and Cu, whose orbital term is left out, were all too large, by 15 to 216%. For nuclei other than transition-metal guests' own, the method passed its check against 73 measured couplings of 45 centres: HSE06's median error in a coupling's size was 7%, with 65 within 30%. DD-PBE0's was 7%, r²SCAN's 10% and PBEsol's 19%. HSE06's median error in 16 measured quadrupole couplings' sizes was 8%, and 58 of 71 centres had the point group of their source's model. Signs weren't checked, and many of the measured values were read from abstracts or from others' tables. Another 8 measured centres have no finished calculation.", "known_error": "In tests in HSE06 on a few centres, the largest coupling of the atom with the most spin changed by up to 7% in a cell twice as large (5 centres, in SiC, AlN, Si₃N₄ and HfO₂), by up to 3% with a higher cutoff and finer grids (9 centres), and by under 1% when relaxed further (10). In the first two of those tests, weaker couplings changed by up to 11% and 6%. All of those were at the Γ point. For five more centres in smaller cells of InGaZnO₄, In₂O₃ and ZnO, three of them at a mean-value point, the higher cutoff and finer grids changed none by over 4%. In narrower gaps the spin reaches further, and the errors are larger: for Se⁺ in Si, in PBEsol, 512 sites on a mesh changed the nearest Si's coupling by about 20%, and a weaker one by over a factor of two. Each PAW file was tested on a few small radicals or free ions, against all-electron X2C in PySCF in the same functional, with the coupling's operator by our own code. Each isotope below has VASP's error in a for the worst test with s-like spin, and for the worst with pure p or d spin, whose a comes from polarisation alone, where there was such a test. Those errors are percentages of the all-electron HSE06 value, and a positive one lies on the side away from zero. With p or d spin, much of r²SCAN's and PBEsol's difference from HSE06 in a is this error in the core's treatment, so b and the atoms' spins compare the functionals more fairly. The field gradients weren't tested in that way. Quadrupole couplings of B, Zn, Ga, Ge and In may be somewhat off. Searching 61 defects again, with three times the random moves, found a lower state at 7 of their 183 stable charges (4%).", "definitions": "Couplings are for H = S·A·I, with the state's whole spin S, and include the sign of the isotope's magnetic moment. The isotropic part a is the contact term. The axial part b is half of the dipolar principal value of largest size, so an axial tensor has a + 2b along its axis and a − b across it. At g = 2, 28.0 MHz splits a line by 1 mT. Vzz is the electric field gradient's principal value of largest size, and η is |Vxx − Vyy|/|Vzz|. In the methods other than HSE06, b and Vzz are from the principal values whose axes lie nearest to HSE06's. An atom's spin is the net spin, in electrons, of all the space that is nearer to it than to any other atom, so a vacancy's is shared among its neighbours. The parts by angular momentum are those within its PAW sphere, which misses much of a diffuse orbital and can take in some of a neighbour's. Places are in Å from the defect's middle. They and the axes are in the Cartesian frame of the primitive cell below. A small v is a vacancy.", "notes": ["Another state, with S = 0, was relaxed too, and in HSE06 lies 0.03 eV above this one, which is too close to tell which is the ground state.", "Spin lies in the d shell of Hf. Except in high-spin d⁵ and octahedral d³, the missing orbital term can change its couplings by up to a factor of three, or even their sign.", "The quadrupole coupling of Al may be somewhat too small, through its PAW file."], "structure_in_HSE06": {"in_words": "One Hf lies on a 6-fold site of Al, with 6 O at 2.05 to 2.17 Å and 1 Hf at 2.62 Å. One Hf lies on a 6-fold site of Al, with 6 O at 2.05 to 2.17 Å and 1 Hf at 2.62 Å. Those two atoms are 2.62 Å apart.", "atoms_as_element_x_y_z_spin": ["Hf 0.00 -1.29 0.24 0.69", "Hf 0.00 1.29 -0.24 0.69", "O -1.84 1.47 -1.11 0.04", "O 1.84 -1.47 1.11 0.04", "O -0.87 0.22 1.36 0.11", "O 0.87 -0.22 -1.36 0.11", "O 1.03 2.85 -1.14 0.04", "O -1.03 -2.85 1.14 0.04", "O -1.55 -1.45 -1.19 0.05", "O 1.55 1.45 1.19 0.05", "O -0.80 2.71 1.18 0.02", "O 0.80 -2.71 -1.18 0.02"]}, "spin_on_all_atoms_by_element": {"HSE06": {"Al": 0.06, "Hf": 1.38, "O": 0.56}, "DD-PBE0": {"Al": 0.05, "Hf": 1.38, "O": 0.56}, "r²SCAN": {"Al": 0.05, "Hf": 1.38, "O": 0.57}, "PBEsol": {"Al": 0.07, "Hf": 1.33, "O": 0.6}}, "isotopes": {"¹⁷⁷Hf": {"I": "7/2", "γ/2π_MHz/T": 1.728, "Q_barn": 3.37, "natural_abundance_percent": 18.6, "tests_on_radicals": {"with pure d spin": "none", "with s-like spin": {"all_electron_a_in_HSE06_MHz": 511, "VASP's_error_percent": {"HSE06": 10, "r²SCAN": 10, "PBEsol": 12}}, "VASP's_error_in_b_in_HSE06_percent": -7}}, "²⁷Al": {"I": "5/2", "γ/2π_MHz/T": 11.103, "Q_barn": 0.1466, "natural_abundance_percent": 100.0, "tests_on_radicals": {"with s-like spin": {"all_electron_a_in_HSE06_MHz": 640, "VASP's_error_percent": {"HSE06": -1, "r²SCAN": -5, "PBEsol": 0}}, "with pure p spin": {"all_electron_a_in_HSE06_MHz": -118, "VASP's_error_percent": {"HSE06": 4, "r²SCAN": 11, "PBEsol": -4}}, "VASP's_error_in_b_in_HSE06_percent": 0}}, "¹⁷O": {"I": "5/2", "γ/2π_MHz/T": -5.774, "Q_barn": -0.0256, "natural_abundance_percent": 0.038, "tests_on_radicals": {"with s-like spin": {"all_electron_a_in_HSE06_MHz": -275, "VASP's_error_percent": {"HSE06": 3, "r²SCAN": 15, "PBEsol": 6}}, "with pure p spin": {"all_electron_a_in_HSE06_MHz": -58.8, "VASP's_error_percent": {"HSE06": 5, "r²SCAN": 69, "PBEsol": 19}}, "VASP's_error_in_b_in_HSE06_percent": 2}}}, "about_the_shells": "No symmetry was imposed on the runs. The approximate point group has those of the crystal's operations that keep the nearby atoms within 0.07 Å (0.2 Å in a flexible network, if its bonds match), and the main spins and their couplings within 15%, in HSE06 or on a mesh if one was run. Spins and tensors are averaged over it, since the supercell and its k-point often have less symmetry than the defect. Where they split like nuclei by more than that, the group found is too low. A shell is the nuclei of one element that lie about as far from the defect's middle and whose principal values match within about 5% of the largest, by symmetry or by chance. Its values are their mean, and its place, neighbours and axis are those of one of them. Only the defect's own atoms, those with the most spin and the most strongly coupled are given, and none that lies nearly as close to the defect's image in the next cell. The values are for one frozen structure, whose spin can be gathered on fewer atoms than ESR finds. A real centre that hops or tunnels between like distortions shows their average, and one on another of the host's sites may differ.", "approximate_point_group": "Ci", "shells": [{"nucleus": "¹⁷⁷Hf", "count": 2, "role": "the defect's own and the one with the most spin in HSE06", "place_Å": "0.00 -1.29 0.24", "neighbours": "6 O at 2.05 to 2.17 Å", "spin_on_each_atom": {"HSE06": 0.69, "DD-PBE0": 0.692, "r²SCAN": 0.688, "PBEsol": 0.667}, "spin_in_its_sphere_in_HSE06": {"s": 0.006, "p": 0.011, "d": 0.629}, "isotropic_a_MHz": {"HSE06": 15.1, "DD-PBE0": 14.0}, "axial_b_MHz": {"HSE06": 7.94, "DD-PBE0": 7.85, "r²SCAN": 7.4, "PBEsol": 8.75}, "principal_values_in_HSE06_MHz": [30.9, 8.05, 6.2], "axis_of_b_in_HSE06": "0.21 0.96 -0.20"}, {"nucleus": "²⁷Al", "count": 2, "place_Å": "-2.50 0.01 2.02", "from_the_nearest_atom_with_the_most_spin_Å": 3.32, "neighbours": "6 O at 1.77 to 2.03 Å", "spin_on_each_atom": {"HSE06": 0.006, "DD-PBE0": 0.006, "r²SCAN": 0.006, "PBEsol": 0.006}, "spin_in_its_sphere_in_HSE06": {"s": 0.003, "p": 0.003, "d": 0.001}, "isotropic_a_MHz": {"HSE06": 14.2, "DD-PBE0": 13.9, "r²SCAN": 14.6, "PBEsol": 16.1}, "axial_b_MHz": {"HSE06": 0.92, "DD-PBE0": 0.92, "r²SCAN": 0.94, "PBEsol": 0.92}, "principal_values_in_HSE06_MHz": [16.1, 13.4, 13.2], "axis_of_b_in_HSE06": "0.86 0.15 -0.49", "quadrupole_coupling_eQVzz/h_MHz": {"HSE06": -7.96, "DD-PBE0": -8.05, "r²SCAN": -7.71, "PBEsol": -7.65}, "η_in_HSE06": 0.35}, {"nucleus": "²⁷Al", "count": 2, "place_Å": "-2.43 -0.04 -1.97", "from_the_nearest_atom_with_the_most_spin_Å": 3.27, "neighbours": "6 O at 1.84 to 1.99 Å", "spin_on_each_atom": {"HSE06": 0.005, "DD-PBE0": 0.005, "r²SCAN": 0.005, "PBEsol": 0.006}, "spin_in_its_sphere_in_HSE06": {"s": 0.003, "d": 0.001}, "isotropic_a_MHz": {"HSE06": 12.9, "DD-PBE0": 12.3, "r²SCAN": 13.0, "PBEsol": 16.1}, "axial_b_MHz": {"HSE06": 0.49, "DD-PBE0": 0.48, "r²SCAN": 0.47, "PBEsol": 0.51}, "principal_values_in_HSE06_MHz": [13.9, 12.6, 12.4], "axis_of_b_in_HSE06": "0.73 0.10 0.67", "quadrupole_coupling_eQVzz/h_MHz": {"HSE06": -2.96, "DD-PBE0": -3.0, "r²SCAN": -2.84, "PBEsol": -2.85}, "η_in_HSE06": 0.54}, {"nucleus": "²⁷Al", "count": 2, "place_Å": "2.40 2.77 -2.43", "from_the_nearest_atom_with_the_most_spin_Å": 3.57, "neighbours": "6 O at 1.84 to 2.01 Å", "spin_on_each_atom": {"HSE06": 0.003, "DD-PBE0": 0.003, "r²SCAN": 0.003, "PBEsol": 0.004}, "spin_in_its_sphere_in_HSE06": {"s": 0.001, "p": 0.001, "d": 0.001}, "isotropic_a_MHz": {"HSE06": 6.45, "DD-PBE0": 6.04, "r²SCAN": 6.71, "PBEsol": 8.51}, "axial_b_MHz": {"HSE06": 0.45, "DD-PBE0": 0.44, "r²SCAN": 0.46, "PBEsol": 0.49}, "principal_values_in_HSE06_MHz": [7.35, 6.1, 5.9], "axis_of_b_in_HSE06": "0.73 0.20 -0.65", "quadrupole_coupling_eQVzz/h_MHz": {"HSE06": -4.81, "DD-PBE0": -4.84, "r²SCAN": -4.63, "PBEsol": -4.67}, "η_in_HSE06": 0.39}, {"nucleus": "¹⁷O", "count": 2, "place_Å": "-0.87 0.22 1.36", "from_the_nearest_atom_with_the_most_spin_Å": 2.07, "neighbours": "2 Al at 1.77 to 1.86 Å and 2 Hf at 2.07 to 2.11 Å", "spin_on_each_atom": {"HSE06": 0.11, "DD-PBE0": 0.111, "r²SCAN": 0.11, "PBEsol": 0.111}, "spin_in_its_sphere_in_HSE06": {"s": -0.001, "p": 0.014}, "isotropic_a_MHz": {"HSE06": 2.37, "DD-PBE0": 2.31, "r²SCAN": -2.69, "PBEsol": 3.18}, "core's_part_of_a_in_HSE06_MHz": 1.49, "axial_b_MHz": {"HSE06": 2.23, "DD-PBE0": 2.29, "r²SCAN": 2.31, "PBEsol": 2.0}, "principal_values_in_HSE06_MHz": [6.84, 1.12, -0.84], "axis_of_b_in_HSE06": "-0.04 0.97 -0.22", "quadrupole_coupling_eQVzz/h_MHz": {"HSE06": -1.83, "DD-PBE0": -1.85, "r²SCAN": -1.8, "PBEsol": -1.73}, "η_in_HSE06": 0.95}, {"nucleus": "¹⁷O", "count": 2, "place_Å": "-1.55 -1.45 -1.19", "from_the_nearest_atom_with_the_most_spin_Å": 2.11, "neighbours": "3 Al at 1.84 to 2.11 Å and 1 Hf at 2.11 Å", "spin_on_each_atom": {"HSE06": 0.053, "DD-PBE0": 0.053, "r²SCAN": 0.053, "PBEsol": 0.054}, "spin_in_its_sphere_in_HSE06": {"p": 0.012}, "isotropic_a_MHz": {"HSE06": -1.63, "DD-PBE0": -1.8, "r²SCAN": -3.83, "PBEsol": -0.97}, "core's_part_of_a_in_HSE06_MHz": 1.16, "axial_b_MHz": {"HSE06": -2.19, "DD-PBE0": -2.21, "r²SCAN": -2.29, "PBEsol": -2.16}, "principal_values_in_HSE06_MHz": [-6.01, 0.64, 0.48], "axis_of_b_in_HSE06": "0.04 1.00 0.07", "quadrupole_coupling_eQVzz/h_MHz": {"HSE06": 2.68, "DD-PBE0": 2.69, "r²SCAN": 2.58, "PBEsol": 2.53}, "η_in_HSE06": 0.55}, {"nucleus": "¹⁷O", "count": 2, "place_Å": "1.03 2.85 -1.14", "from_the_nearest_atom_with_the_most_spin_Å": 2.08, "neighbours": "3 Al at 1.83 to 1.98 Å and 1 Hf at 2.08 Å", "spin_on_each_atom": {"HSE06": 0.039, "DD-PBE0": 0.039, "r²SCAN": 0.041, "PBEsol": 0.044}, "spin_in_its_sphere_in_HSE06": {"s": 0.001, "p": 0.011}, "isotropic_a_MHz": {"HSE06": -3.48, "DD-PBE0": -3.56, "r²SCAN": -5.6, "PBEsol": -3.04}, "core's_part_of_a_in_HSE06_MHz": 1.01, "axial_b_MHz": {"HSE06": -1.06, "DD-PBE0": -1.04, "r²SCAN": -1.15, "PBEsol": -1.18}, "principal_values_in_HSE06_MHz": [-5.6, -3.33, -1.51], "quadrupole_coupling_eQVzz/h_MHz": {"HSE06": -2.03, "DD-PBE0": -2.04, "r²SCAN": -1.97, "PBEsol": -1.92}, "η_in_HSE06": 0.97}, {"nucleus": "²⁷Al", "count": 2, "place_Å": "2.44 2.79 0.25", "from_the_nearest_atom_with_the_most_spin_Å": 2.9, "neighbours": "6 O at 1.83 to 1.99 Å", "spin_on_each_atom": {"HSE06": 0.003, "DD-PBE0": 0.003, "r²SCAN": 0.003, "PBEsol": 0.004}, "spin_in_its_sphere_in_HSE06": {"s": 0.001, "d": 0.001}, "isotropic_a_MHz": {"HSE06": 4.33, "DD-PBE0": 4.12, "r²SCAN": 4.32, "PBEsol": 5.53}, "axial_b_MHz": {"HSE06": 0.37, "DD-PBE0": 0.37, "r²SCAN": 0.36, "PBEsol": 0.37}, "principal_values_in_HSE06_MHz": [5.06, 4.06, 3.85], "axis_of_b_in_HSE06": "0.76 0.64 -0.04", "quadrupole_coupling_eQVzz/h_MHz": {"HSE06": 2.28, "DD-PBE0": 2.31, "r²SCAN": 2.17, "PBEsol": 2.15}, "η_in_HSE06": 0.33}], "agreement_between_methods": {"about": "Each is against HSE06. The overlap is 1 − Σ|s − s′|/Σ(|s| + |s′|) over all atoms, and is 1 where their spins are the same. The counts and the mean are over the shells above that have a principal value of 5 MHz or more in HSE06, and the mean is of the changes' sizes, in the principal value whose axis lies nearest to that of HSE06's largest.", "DD-PBE0": {"overlap_of_the_atoms'_spins": 1.0, "shells_with_the_same_sign_of_a": "8 of 8", "same_strongest_shell": true, "mean_change_in_the_largest_principal_value_percent": 3}, "r²SCAN": {"overlap_of_the_atoms'_spins": 1.0, "shells_with_the_same_sign_of_a": "7 of 8", "same_strongest_shell": true, "mean_change_in_the_largest_principal_value_percent": 21}, "PBEsol": {"overlap_of_the_atoms'_spins": 0.98, "shells_with_the_same_sign_of_a": "8 of 8", "same_strongest_shell": true, "mean_change_in_the_largest_principal_value_percent": 17}}, "host_crystal": {"space_group": "R-3c", "primitive_cell_Å": ["-4.7596 0.0000 0.0000", "2.3798 -4.1219 0.0000", "-2.3798 1.3740 4.3321"], "supercell_matrix": [[-2, -3, -1], [0, 2, -1], [3, 0, -1]], "nearest_image_Å": 12.7}, "run_times": ["a rough start in PBEsol or PBEsol+U, an HSE06 relaxation, and the couplings in HSE06 and then in the three other methods, in VASP (190 atoms): 4,615 s on 16 vCPUs (Intel Xeon).", "a rough start in PBEsol or PBEsol+U and an HSE06 relaxation of the other state, in VASP (190 atoms): 2,862 s on 16 vCPUs (AMD EPYC)."]}